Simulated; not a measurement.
{"formula": "PdAuF5", "space_group": "C2/c", "property": "Bader charges", "method": {"name": "r²SCAN, with Bader's analysis of the density", "program": "our DFT code", "known_error": "In our tests on over 100 crystals, our DFT code's and VASP's mean charges of an element differed by 0.01 e in the median, and by about 0.3 e at most, in perchlorates, where our DFT code's match a calculation with all the electrons."}, "notes": ["A Bader charge is not an oxidation state: in a salt it's usually smaller, and in an alloy it also counts how the atoms share the space.", "Our own script averages the atoms' charges, and gives any maximum of the density on a bond between two like atoms of a non-metal or metalloid to those atoms.", "The values leave out spin–orbit coupling.", "The remaining notes are on the crystal's structure and ground state.", "The ground state's band edges weren't searched for again with spin–orbit coupling, so its gap with that may be too wide. The ground state's two gaps alone don't show whether spin–orbit coupling has inverted the bands.", "With spin–orbit coupling a gap in r²SCAN is usually too narrow, unless the bands are inverted, so it needn't be nearer the real one than the gap without.", "r²SCAN can choose the wrong magnetic order, or give one to a crystal that really has none."], "caution": "The crystal's structure or ground state is in some doubt; see the notes after the results.", "structure": {"cell": {"a": 6.106, "b": 9.678, "c": 7.62, "beta": 102.6}, "sites": [["Pd", "4a", 0, 0, 0], ["Au", "4e", 0, 0.3608, 0.25], ["F", "4e", 0, 0.925, 0.25], ["F", "8f", 0.0597, 0.1972, 0.4288], ["F", "8f", 0.1737, 0.4792, 0.9238]], "relaxed_in": "r²SCAN", "starting_structure": "a calculated one from the Alexandria database"}, "values": {"mean_charges_e": {"Pd": 1.64, "Au": 1.22, "F": -0.57}, "mean_basin_volumes_Å3": {"Pd": 12.1, "Au": 20.8, "F": 14.0}}, "ground_state": {"method": "r²SCAN", "program": "our DFT code", "energy_above_hull_meV_per_atom": 109, "magnetic_order": "antiferromagnetic"}, "notes_on_the_results": {"notes": ["The basins leave out 6% of the cell, where the density is under 0.001 electrons per bohr³.", "The remaining notes are on the crystal's structure and ground state.", "Without a U, the gap in r²SCAN of a compound with moments on an open d shell can be several times too narrow."]}, "run_times": {"this_property": ["Our DFT code, r²SCAN single point with Bader charges (28 atoms, 80 k-points, spin-polarised): 76 s on 16 vCPUs (AMD EPYC)."]}}